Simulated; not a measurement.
{"formula": "Ca4TiSn3Si4O20", "space_group": "P-1", "property": "Mössbauer parameters", "of": {"nucleus": "119Sn"}, "method": {"name": "r²SCAN", "program": "dft", "known_error": "In our tests its isomer shifts missed 27 measured ones by 0.12 mm/s on average, and its splittings were typically a quarter off, and too large for tin(II)."}, "notes": ["The parameters are for atoms at rest. Velocities are for the γ ray of 23.87 keV. The splitting has the sign of eQVzz, for the excited level's tabulated quadrupole moment Q of −132 mb (Stone, IAEA, INDC(NDS)-0833, 2021). A site's number counts its element's sites in the structure's order.", "The isomer shift is against CaSnO₃ or SnO₂, from the density at the nucleus by a straight line that is fitted to the measured shifts of 27 sites. How well it ranks similar crystals hasn't been tested.", "Spin–orbit coupling is left out, which can move the gradients at and beside Sn. In our tests it moved some heavy elements' by next to nothing, and Bi's in Bi₂Se₃ by over half.", "The remaining notes are on the crystal's structure and ground state.", "In a wide-gap oxide of Ti, V, Nb, Ta, Mo or W, the gap in r²SCAN is typically 0 to 15% below the measured edge of absorption, by our tests."], "values": {"sites": {"Sn1": {"isomer_shift_mm_per_s": 0.02, "quadrupole_splitting_mm_per_s": 1.57, "Vzz_1e21_V_per_m2": -18.9, "asymmetry": 0.13, "Vzz_axis": "towards a neighbouring O"}, "Sn2": {"isomer_shift_mm_per_s": -0.02, "quadrupole_splitting_mm_per_s": 1.35, "Vzz_1e21_V_per_m2": -16.2, "asymmetry": 0.18, "Vzz_axis": "towards a neighbouring O"}}, "mean_isomer_shift_mm_per_s": -0.01}, "structure": {"cell": {"a": 6.658, "b": 7.944, "c": 7.902, "alpha": 67.85, "beta": 86.32, "gamma": 86.91}, "sites": [["Ca", "2i", 0.1036, 0.5569, 0.223], ["Ca", "2i", 0.373, 0.9601, 0.2853], ["Ti", "1a", 0, 0, 0], ["Sn", "1h", 0.5, 0.5, 0.5], ["Sn", "2i", 0.2491, 0.7506, 0.7521], ["Si", "2i", 0.1252, 0.1924, 0.5571], ["Si", "2i", 0.3745, 0.3048, 0.9438], ["O", "2i", 0.03, 0.2343, 0.3591], ["O", "2i", 0.0423, 0.8577, 0.2705], ["O", "2i", 0.1196, 0.8013, 0.9593], ["O", "2i", 0.2071, 0.473, 0.9015], ["O", "2i", 0.2135, 0.3899, 0.5326], ["O", "2i", 0.2704, 0.1128, 0.9724], ["O", "2i", 0.2952, 0.0277, 0.5956], ["O", "2i", 0.3768, 0.7119, 0.5386], ["O", "2i", 0.4508, 0.6505, 0.2225], ["O", "2i", 0.472, 0.264, 0.14]], "relaxed_in": "r²SCAN", "starting_structure": "a calculated one from the Materials Project"}, "ground_state": {"method": "r²SCAN", "program": "dft", "energy_above_hull_meV_per_atom": 1, "magnetic_order": "none"}, "notes_on_the_results": {"notes": ["By Löwdin's projections, Sn1's valence shell holds 0.78 s and 1.45 p electrons, of which the p orbital along the axis of Vzz holds 0.49 electrons, and the two across it 0.48 each on average; Sn2's valence shell holds 0.77 s and 1.44 p electrons, of which the p orbital along the axis of Vzz holds 0.49 electrons, and the two across it 0.48 each on average. These counts move charge from anions to cations, so they compare only between sites with like neighbours, and to about 0.03 electron. In our tests an imbalance of under 0.2 electron followed the gradient poorly. In a few test crystals an s electron was worth about +3.6 mm/s of shift, and a p electron −0.4."]}, "run_times": {"this_property": ["r²SCAN single point with electric field gradients (32 atoms, 120 k-points): 20 s on 16 vCPUs (AMD EPYC).", "r²SCAN single point (32 atoms, 120 k-points): 46 s on 16 vCPUs (AMD EPYC).", "Together these used 18 vCPU-minutes."]}}